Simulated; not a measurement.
{"material": "amorphous Si₄₈Mg₃₉Ta₁₃ oxide", "family": "silicate, aluminate and oxynitride glasses", "design": {"Al": 0, "Mg": 39, "Sr": 0, "La": 0, "Y": 0, "Sc": 0, "Ta": 13, "Ti": 0, "nitrogen": 0}, "nominal_atomic_percent": {"Si": 17.94, "Mg": 14.58, "Ta": 4.86, "O": 62.62}, "method": "A learned potential (a NEP fitted to r²SCAN) cooled 16 melts of about 400 atoms from 3823 K at 7 K/ps in LAMMPS. Anions were kept from pairing in the melts, and any percentage of N in the name is of the anions. The densities and neighbours are the potential's, at 300 K, over the 16 that stayed amorphous. The mean coordination counts the anions around a cation, which lie within 2.7 Å of Mg, 2.1 Å of Si and 2.6 Å of Ta. The neighbours are counted in the same way. The rest are means over small cells, which the potential quenched faster. r²SCAN in the DFT code relaxed the atoms without spin, in a cell whose volume the potential had set, and HSE06 was run on the result. A gap lies between a cell's highest filled and lowest empty levels at Γ, so tail and defect states count. The formation energy is from the elements' crystals and O₂ and N₂ molecules, with no correction. The quench is many orders of magnitude faster than any real melt's, and the glass has no hydrogen or pores, so a deposited film may be denser or lighter. This composition may crystallise or unmix when it is really melted.", "check_against_measurements": {"summary": "This method's density was compared with 56 measurements on bulk silicate, aluminate and oxynitride glasses, of which 23 were new after the potential's last refit. It was 4% low on average and 11% low at worst, in the only glass with Ta, and a change between two glasses was off by 3.7% (root mean square). Only one glass had Ti, and every one with nitrogen also had Mg, Sr, Sc, Y or La. The number density is the same quantity over the known mean mass, so it has the same errors. No deposited film was compared, and nor was any gap, formation energy or coordination number.", "properties": {"density": {"bar": "met", "least_change_taken_as_resolved": "8%"}, "number density": {"bar": "met", "least_change_taken_as_resolved": "8%"}}}, "density_g_per_cm3": {"mean": 3.393, "standard_error": 0.013}, "atoms_per_nm3": {"mean": 74.528, "standard_error": 0.304}, "mean_coordination": {"mean": 4.498, "standard_error": 0.009}, "formation_energy_ev_per_atom": {"mean": -2.927, "standard_error": 0.005}, "r2scan_gap_ev": {"mean": 3.828, "standard_error": 0.201}, "hse06_gap_ev": {"mean": 5.019, "standard_error": 0.2}, "each_glass_density_g_per_cm3": [3.318, 3.356, 3.406, 3.389, 3.388, 3.449, 3.316, 3.469, 3.407, 3.346, 3.441, 3.366, 3.418, 3.32, 3.474, 3.429], "neighbours": {"Mg": {"O": {"number": 4.783, "distance_angstrom": 2.086}}, "Si": {"O": {"number": 4.004, "distance_angstrom": 1.632}}, "Ta": {"O": {"number": 5.462, "distance_angstrom": 1.984}}}, "small_cells": {"asked": 6, "relaxed": 6, "with_hse06": 6, "whose_relaxation_ended_early": 0, "with_crystalline_order": 0}, "run_times": ["a learned potential's quench at 7 K/ps in LAMMPS, 4 melts to a run, 4 runs (399 to 402 atoms): 3,949 to 3,991 s each on 4 vCPUs (AMD EPYC).", "a learned potential's quench of 6 small cells in LAMMPS (80 atoms): 281 s on 4 vCPUs (Intel Xeon).", "r²SCAN relaxation, 6 runs (78 to 83 atoms): 25 to 115 s each on 16 vCPUs (AMD EPYC, Intel Xeon).", "r²SCAN single point, 6 runs (78 to 83 atoms): 6 to 27 s each on 16 vCPUs (AMD EPYC, Intel Xeon).", "HSE06 single point, 6 runs (78 to 83 atoms): 13 to 38 s each on 16 vCPUs (AMD EPYC, Intel Xeon)."]}